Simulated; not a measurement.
{"material": "amorphous Ga₂O₃ on GaP", "family": "amorphous insulators on silicon, germanium and other cubic channels", "design": {"channel": "GaP", "host": "Ga", "guest": null, "share": 0.1, "nitrogen": 0}, "what": "one periodic stack of amorphous Ga₂O₃ and GaP(001), with two interfaces", "formula": "Ga106O99P40", "method": "A stack is periodic, with two abrupt interfaces on GaP(001), and has no native oxide, interlayer, hydrogen or fixed charge. Both of the channel's faces end in Ga. The insulator has just enough extra anions to take the electrons of the faces' cut bonds. The insulator was melted and quenched between the faces by the learned potential PET-MAD, with every mass set to 25 u, under restraints that keep the channel whole, its back bonds free of anions, the anions apart and the film unpolarised. Then r²SCAN relaxed it for up to about eight steps at one k-point, with the channel's inner planes held, and lined up the two sides by the potentials at their atoms. The insulator's edges are medians over 6 cells of the glass alone, which PET-MAD quenched and r²SCAN relaxed. They are from PBE0 with 1/ε∞ of exact exchange, in one snapshot of PET-MAD's zero-point and 300 K vibrations. The channel's edges are HSE06's at r²SCAN's lattice, with the valence edge raised as spin–orbit coupling raises r²SCAN's. The code is our DFT code, but for the channel's lattice and spin–orbit shift and the glass's ε∞, which are VASP's.", "check_against_measurements": {"summary": "This method failed its check, against internal photoemission from one group on 12 channels and photoemission from seven groups on silicon. Between channels, a change in the insulator's conduction edge over the channel's valence edge was 0.68 eV off (root mean square), where 0.5 was allowed and predicting no change gives 0.70. A change of insulator was 0.69 eV off for electrons, against 0.64, and 0.87 for holes, against 0.92. Without silica, both were about twice as far off as predicting no change. Against internal photoemission, the conduction edges of insulators other than silica lay 0.5 eV too low on silicon, on average, and 0.5 eV too high on germanium. Barriers for holes were 0.7 eV too high on average, and Al₂O₃'s and HfO₂'s on silicon 0.9 to 2.3 eV too high. Nine of the alloy channels weren't compared, SiGe among them. The channel's gap, which the barrier for electrons subtracts, is unchecked, as are the density, the permittivity and the bonds.", "properties": {}}, "caveats": ["The potential feels no long-range field, and it sets where the ions near the interface end up, and so the interface's dipole. Melting eight pairs again in r²SCAN moved their mean barriers by up to 0.7 eV, and the standard errors leave that out.", "A stack has a gap if r²SCAN gives it over 0.3 eV at its one k-point. The others are averaged in, and the mean is unsound if they are the majority.", "By our own rule, a cell is partly crystallised if its cations' strongest Bragg peak is over half a perfect crystal's. Glassy ones have 0.15 to 0.4 of it, and some lie between.", "The hybrid's gaps of these glasses can miss those of real films by about 2 eV either way. Silica's is 9.9 eV against a measured 8.9 (Afanas'ev and Stesmans, 2000)."], "this_stack": {"electron_barrier_ev": -1.084, "hole_barrier_ev": 3.533, "r2scan_gap_at_one_k_point_ev": 0.999}, "mean_of_all_stacks": {"electron_barrier_ev": -0.652, "hole_barrier_ev": 3.101, "percent_with_a_gap": 100.0}, "partly_crystallised": false, "strongest_bragg_peak_of_the_cations": 0.205, "mean_atom_of_the_channel_faces": {"bonds_to_insulator_anions": 2.062, "bonds_to_insulator_cations": 0.188, "bonds_along_the_face": 0.0, "share_with_under_four_bonds": 0.0}, "largest_force_left_ev_angstrom": 0.146, "quench_ps": 13.8, "structure_from_learned_potential": {"lattice_angstrom": [[10.9, 0.0, 0.0], [0.0, 10.9, 0.0], [0.0, 0.0, 32.767]], "sites_fractional": [["Ga", 0.0102, 0.9823, 0.4113], ["Ga", 0.2642, 0.2684, 0.4085], ["Ga", 0.9749, 0.5063, 0.4269], ["Ga", 0.3328, 0.7247, 0.426], ["Ga", 0.4907, 0.0126, 0.4178], ["Ga", 0.7902, 0.2574, 0.4139], ["Ga", 0.4853, 0.4867, 0.4092], ["Ga", 0.7766, 0.778, 0.4172], ["P", 0.1155, 0.3885, 0.3786], ["P", 0.3773, 0.1279, 0.3704], ["P", 0.1463, 0.8596, 0.3778], ["P", 0.374, 0.6165, 0.3669], ["P", 0.6402, 0.3731, 0.3768], ["P", 0.8923, 0.1236, 0.3712], ["P", 0.6272, 0.8858, 0.3778], ["P", 0.8783, 0.6308, 0.3761], ["Ga", 0.0069, 0.257, 0.3322], ["Ga", 0.2473, 0.9951, 0.3334], ["Ga", 0.0081, 0.7534, 0.3347], ["Ga", 0.2393, 0.4959, 0.3313], ["Ga", 0.5077, 0.2533, 0.3326], ["Ga", 0.752, 0.003, 0.3331], ["Ga", 0.5054, 0.7564, 0.3332], ["Ga", 0.7551, 0.5059, 0.3338], ["P", 0.125, 0.125, 0.2911], ["P", 0.375, 0.375, 0.2911], ["P", 0.125, 0.625, 0.2911], ["P", 0.375, 0.875, 0.2911], ["P", 0.625, 0.125, 0.2911], ["P", 0.875, 0.375, 0.2911], ["P", 0.625, 0.625, 0.2911], ["P", 0.875, 0.875, 0.2911], ["Ga", 0.0, 0.0, 0.2495], ["Ga", 0.25, 0.25, 0.2495], ["Ga", 0.0, 0.5, 0.2495], ["Ga", 0.25, 0.75, 0.2495], ["Ga", 0.5, 0.0, 0.2495], ["Ga", 0.75, 0.25, 0.2495], ["Ga", 0.5, 0.5, 0.2495], ["Ga", 0.75, 0.75, 0.2495], ["P", 0.125, 0.375, 0.2079], ["P", 0.375, 0.125, 0.2079], ["P", 0.125, 0.875, 0.2079], ["P", 0.375, 0.625, 0.2079], ["P", 0.625, 0.375, 0.2079], ["P", 0.875, 0.125, 0.2079], ["P", 0.625, 0.875, 0.2079], ["P", 0.875, 0.625, 0.2079], ["Ga", 0.0, 0.25, 0.1663], ["Ga", 0.25, 0.0, 0.1663], ["Ga", 0.0, 0.75, 0.1663], ["Ga", 0.25, 0.5, 0.1663], ["Ga", 0.5, 0.25, 0.1663], ["Ga", 0.75, 0.0, 0.1663], ["Ga", 0.5, 0.75, 0.1663], ["Ga", 0.75, 0.5, 0.1663], ["P", 0.125, 0.125, 0.1247], ["P", 0.375, 0.375, 0.1247], ["P", 0.125, 0.625, 0.1247], ["P", 0.375, 0.875, 0.1247], ["P", 0.625, 0.125, 0.1247], ["P", 0.875, 0.375, 0.1247], ["P", 0.625, 0.625, 0.1247], ["P", 0.875, 0.875, 0.1247], ["Ga", 0.0018, 0.9988, 0.0852], ["Ga", 0.2515, 0.2476, 0.0818], ["Ga", 0.002, 0.4963, 0.0839], ["Ga", 0.2557, 0.7512, 0.083], ["Ga", 0.5007, 0.0003, 0.0776], ["Ga", 0.7482, 0.2436, 0.0817], ["Ga", 0.5006, 0.5001, 0.0817], ["Ga", 0.7525, 0.7451, 0.0813], ["P", 0.1264, 0.376, 0.0406], ["P", 0.3613, 0.1242, 0.0349], ["P", 0.1206, 0.8697, 0.0455], ["P", 0.3868, 0.6372, 0.0387], ["P", 0.6102, 0.3609, 0.0401], ["P", 0.8795, 0.1155, 0.0431], ["P", 0.6394, 0.8724, 0.0351], ["P", 0.8723, 0.6059, 0.0424], ["Ga", 0.9997, 0.241, 0.0016], ["Ga", 0.2182, 0.9956, 0.9973], ["Ga", 0.9972, 0.7377, 0.0058], ["Ga", 0.2386, 0.5243, 0.0038], ["Ga", 0.453, 0.282, 0.9929], ["Ga", 0.806, 0.9625, 0.9953], ["Ga", 0.5529, 0.7186, 0.9934], ["Ga", 0.7545, 0.4611, 0.0002], ["O", 0.761, 0.7629, 0.7322], ["O", 0.1298, 0.2193, 0.5317], ["Ga", 0.3486, 0.8748, 0.4929], ["O", 0.3909, 0.9128, 0.8762], ["O", 0.7592, 0.0721, 0.958], ["Ga", 0.2355, 0.2169, 0.8452], ["Ga", 0.4709, 0.9783, 0.6848], ["Ga", 0.9753, 0.8589, 0.8693], ["O", 0.7288, 0.6246, 0.7947], ["O", 0.9319, 0.4693, 0.8897], ["Ga", 0.8412, 0.3339, 0.9244], ["Ga", 0.0578, 0.0959, 0.9187], ["Ga", 0.5922, 0.726, 0.7211], ["Ga", 0.8725, 0.2949, 0.4997], ["Ga", 0.0792, 0.6556, 0.6116], ["O", 0.8747, 0.9058, 0.4358], ["O", 0.7039, 0.5613, 0.8733], ["Ga", 0.4281, 0.7918, 0.8022], ["O", 0.4078, 0.2899, 0.5275], ["O", 0.5654, 0.9339, 0.6366], ["Ga", 0.8581, 0.5595, 0.8477], ["O", 0.0216, 0.7634, 0.6508], ["Ga", 0.018, 0.3472, 0.7907], ["O", 0.2739, 0.8844, 0.96], ["Ga", 0.8382, 0.7642, 0.7897], ["O", 0.2312, 0.3736, 0.8914], ["Ga", 0.2296, 0.613, 0.5194], ["Ga", 0.0489, 0.5773, 0.7429], ["O", 0.6122, 0.7768, 0.576], ["O", 0.7337, 0.4401, 0.6572], ["Ga", 0.4305, 0.758, 0.8955], ["O", 0.9966, 0.7012, 0.7802], ["O", 0.5007, 0.453, 0.896], ["O", 0.4766, 0.3521, 0.7176], ["Ga", 0.8127, 0.3015, 0.6381], ["O", 0.0029, 0.2353, 0.6078], ["Ga", 0.6526, 0.1426, 0.5065], ["Ga", 0.4126, 0.2446, 0.4757], ["Ga", 0.2837, 0.6867, 0.6891], ["O", 0.5235, 0.1801, 0.7727], ["O", 0.9672, 0.1862, 0.7679], ["Ga", 0.8512, 0.2255, 0.7292], ["O", 0.3434, 0.538, 0.7106], ["Ga", 0.2111, 0.9715, 0.7029], ["O", 0.578, 0.5512, 0.5177], ["O", 0.9726, 0.4092, 0.5265], ["Ga", 0.0224, 0.3843, 0.5803], ["Ga", 0.3432, 0.4715, 0.9163], ["Ga", 0.475, 0.5081, 0.7472], ["O", 0.5396, 0.7146, 0.9344], ["Ga", 0.7727, 0.5053, 0.7505], ["O", 0.7002, 0.3131, 0.5141], ["Ga", 0.7506, 0.945, 0.7261], ["O", 0.4897, 0.699, 0.8448], ["Ga", 0.5874, 0.6778, 0.4805], ["O", 0.4871, 0.2171, 0.9446], ["O", 0.3552, 0.6158, 0.5637], ["O", 0.0022, 0.6087, 0.469], ["O", 0.2281, 0.6244, 0.6382], ["O", 0.9809, 0.5183, 0.6162], ["O", 0.3065, 0.6456, 0.9113], ["O", 0.5816, 0.9002, 0.7187], ["Ga", 0.6084, 0.0911, 0.6191], ["O", 0.8887, 0.3656, 0.4457], ["O", 0.8418, 0.9369, 0.7767], ["O", 0.2652, 0.9844, 0.5196], ["O", 0.0735, 0.2815, 0.8375], ["O", 0.7794, 0.6952, 0.6396], ["O", 0.3511, 0.0531, 0.7214], ["O", 0.1259, 0.6442, 0.9755], ["Ga", 0.4803, 0.2944, 0.8135], ["Ga", 0.7647, 0.0599, 0.9039], ["O", 0.0898, 0.6524, 0.5531], ["Ga", 0.5786, 0.5122, 0.6564], ["Ga", 0.3968, 0.0662, 0.7757], ["O", 0.5016, 0.8105, 0.5096], ["O", 0.7294, 0.113, 0.7194], ["Ga", 0.2277, 0.9427, 0.8533], ["O", 0.9263, 0.2619, 0.6805], ["Ga", 0.808, 0.5461, 0.6103], ["O", 0.4953, 0.9476, 0.8015], ["O", 0.2609, 0.1796, 0.4569], ["O", 0.1022, 0.4249, 0.7514], ["O", 0.2724, 0.0703, 0.8129], ["O", 0.3997, 0.3564, 0.4318], ["O", 0.5358, 0.453, 0.7985], ["Ga", 0.6348, 0.7819, 0.6314], ["O", 0.4272, 0.438, 0.6395], ["O", 0.3886, 0.8881, 0.4372], ["O", 0.6917, 0.4039, 0.9408], ["O", 0.5356, 0.6848, 0.6644], ["O", 0.0567, 0.9291, 0.8228], ["O", 0.263, 0.8103, 0.8104], ["O", 0.1043, 0.041, 0.6646], ["Ga", 0.695, 0.4527, 0.547], ["O", 0.8136, 0.3771, 0.5865], ["O", 0.2657, 0.729, 0.4796], ["O", 0.4695, 0.6905, 0.7594], ["O", 0.0982, 0.1072, 0.9738], ["Ga", 0.8746, 0.727, 0.6863], ["O", 0.9004, 0.575, 0.7142], ["O", 0.5309, 0.1427, 0.6686], ["O", 0.8838, 0.1414, 0.5272], ["O", 0.129, 0.8271, 0.8905], ["O", 0.5245, 0.1174, 0.4657], ["Ga", 0.3108, 0.5095, 0.6065], ["O", 0.4791, 0.6269, 0.4424], ["Ga", 0.6066, 0.9095, 0.5414], ["O", 0.6667, 0.9649, 0.8733], ["O", 0.9301, 0.0038, 0.8943], ["O", 0.1624, 0.7004, 0.7282], ["Ga", 0.0677, 0.3718, 0.8863], ["O", 0.8885, 0.4595, 0.7998], ["O", 0.743, 0.23, 0.8914], ["Ga", 0.1321, 0.8033, 0.7759], ["Ga", 0.5819, 0.2863, 0.9067], ["Ga", 0.8655, 0.0193, 0.4804], ["Ga", 0.6239, 0.5564, 0.9248], ["O", 0.6136, 0.5334, 0.5964], ["Ga", 0.5216, 0.6372, 0.5622], ["Ga", 0.9825, 0.9303, 0.6447], ["O", 0.7375, 0.7079, 0.4648], ["Ga", 0.195, 0.7542, 0.9379], ["Ga", 0.5978, 0.5784, 0.8308], ["O", 0.5107, 0.1932, 0.8586], ["O", 0.7334, 0.3392, 0.7408], ["Ga", 0.9902, 0.023, 0.7817], ["Ga", 0.9053, 0.1142, 0.5815], ["O", 0.7767, 0.161, 0.4608], ["O", 0.197, 0.4093, 0.5826], ["O", 0.9954, 0.2535, 0.919], ["O", 0.7676, 0.1474, 0.6185], ["O", 0.6239, 0.5515, 0.7198], ["O", 0.6695, 0.5996, 0.979], ["Ga", 0.9544, 0.583, 0.5208], ["O", 0.5855, 0.0698, 0.5614], ["O", 0.3189, 0.3168, 0.8112], ["O", 0.876, 0.7384, 0.8479], ["O", 0.9476, 0.9604, 0.5926], ["O", 0.1026, 0.946, 0.7449], ["Ga", 0.2465, 0.3386, 0.5318], ["O", 0.3224, 0.8551, 0.6815], ["O", 0.7161, 0.9734, 0.5046], ["O", 0.1892, 0.0919, 0.8835], ["O", 0.0322, 0.0471, 0.4649], ["Ga", 0.1654, 0.0981, 0.497], ["Ga", 0.3395, 0.3793, 0.6862], ["Ga", 0.5218, 0.0166, 0.8559], ["O", 0.8116, 0.5908, 0.5511], ["Ga", 0.591, 0.2251, 0.7217], ["O", 0.2172, 0.2876, 0.6699], ["O", 0.2287, 0.4665, 0.4964], ["O", 0.8614, 0.9063, 0.6833], ["Ga", 0.0787, 0.2122, 0.6594], ["O", 0.9125, 0.8466, 0.9745], ["O", 0.8871, 0.3585, 0.9798], ["O", 0.3467, 0.4273, 0.9716]]}, "structure_after_r2scan": {"lattice_angstrom": [[10.9, 0.0, 0.0], [0.0, 10.9, 0.0], [0.0, 0.0, 32.767]], "sites_fractional": [["Ga", 0.0065, 0.9844, 0.4134], ["Ga", 0.2582, 0.2693, 0.4093], ["Ga", 0.9705, 0.5057, 0.4275], ["Ga", 0.3214, 0.7285, 0.4254], ["Ga", 0.4861, 0.0112, 0.4178], ["Ga", 0.7849, 0.2582, 0.414], ["Ga", 0.4795, 0.489, 0.4097], ["Ga", 0.773, 0.779, 0.4187], ["P", 0.1117, 0.3896, 0.3791], ["P", 0.3731, 0.1289, 0.3712], ["P", 0.1432, 0.8605, 0.3795], ["P", 0.3708, 0.6182, 0.3668], ["P", 0.6359, 0.3749, 0.3775], ["P", 0.8898, 0.1234, 0.3721], ["P", 0.6248, 0.8857, 0.3785], ["P", 0.8748, 0.6321, 0.3773], ["Ga", 0.0053, 0.2558, 0.3323], ["Ga", 0.246, 0.9941, 0.3335], ["Ga", 0.0065, 0.7527, 0.335], ["Ga", 0.2382, 0.4944, 0.3311], ["Ga", 0.506, 0.253, 0.3329], ["Ga", 0.7509, 0.0021, 0.3331], ["Ga", 0.5048, 0.756, 0.333], ["Ga", 0.7537, 0.505, 0.3338], ["P", 0.125, 0.125, 0.2911], ["P", 0.375, 0.375, 0.2911], ["P", 0.125, 0.625, 0.2911], ["P", 0.375, 0.875, 0.2911], ["P", 0.625, 0.125, 0.2911], ["P", 0.875, 0.375, 0.2911], ["P", 0.625, 0.625, 0.2911], ["P", 0.875, 0.875, 0.2911], ["Ga", 0.0, 0.0, 0.2495], ["Ga", 0.25, 0.25, 0.2495], ["Ga", 0.0, 0.5, 0.2495], ["Ga", 0.25, 0.75, 0.2495], ["Ga", 0.5, 0.0, 0.2495], ["Ga", 0.75, 0.25, 0.2495], ["Ga", 0.5, 0.5, 0.2495], ["Ga", 0.75, 0.75, 0.2495], ["P", 0.125, 0.375, 0.2079], ["P", 0.375, 0.125, 0.2079], ["P", 0.125, 0.875, 0.2079], ["P", 0.375, 0.625, 0.2079], ["P", 0.625, 0.375, 0.2079], ["P", 0.875, 0.125, 0.2079], ["P", 0.625, 0.875, 0.2079], ["P", 0.875, 0.625, 0.2079], ["Ga", 0.0, 0.25, 0.1663], ["Ga", 0.25, 0.0, 0.1663], ["Ga", 0.0, 0.75, 0.1663], ["Ga", 0.25, 0.5, 0.1663], ["Ga", 0.5, 0.25, 0.1663], ["Ga", 0.75, 0.0, 0.1663], ["Ga", 0.5, 0.75, 0.1663], ["Ga", 0.75, 0.5, 0.1663], ["P", 0.125, 0.125, 0.1247], ["P", 0.375, 0.375, 0.1247], ["P", 0.125, 0.625, 0.1247], ["P", 0.375, 0.875, 0.1247], ["P", 0.625, 0.125, 0.1247], ["P", 0.875, 0.375, 0.1247], ["P", 0.625, 0.625, 0.1247], ["P", 0.875, 0.875, 0.1247], ["Ga", 0.0007, 1.0, 0.0853], ["Ga", 0.2507, 0.2475, 0.0818], ["Ga", 0.0022, 0.496, 0.0844], ["Ga", 0.2553, 0.7513, 0.0832], ["Ga", 0.4998, 0.0004, 0.078], ["Ga", 0.7465, 0.2446, 0.0819], ["Ga", 0.4996, 0.5, 0.082], ["Ga", 0.75, 0.7476, 0.082], ["P", 0.1241, 0.3753, 0.0404], ["P", 0.3604, 0.1231, 0.0349], ["P", 0.12, 0.8703, 0.0457], ["P", 0.3854, 0.6366, 0.0389], ["P", 0.6072, 0.3604, 0.0402], ["P", 0.877, 0.1166, 0.0431], ["P", 0.6362, 0.8723, 0.0353], ["P", 0.8718, 0.6088, 0.0439], ["Ga", 0.9954, 0.2427, 0.0012], ["Ga", 0.2168, 0.9953, 0.9973], ["Ga", 0.9947, 0.74, 0.0066], ["Ga", 0.2358, 0.5248, 0.0042], ["Ga", 0.4494, 0.2813, 0.9929], ["Ga", 0.8019, 0.9638, 0.9964], ["Ga", 0.5498, 0.7165, 0.9942], ["Ga", 0.755, 0.4672, 0.004], ["O", 0.7476, 0.7586, 0.7325], ["O", 0.1327, 0.2242, 0.5375], ["Ga", 0.3383, 0.8771, 0.4934], ["O", 0.3806, 0.9109, 0.8773], ["O", 0.7543, 0.0732, 0.9586], ["Ga", 0.2225, 0.2137, 0.8459], ["Ga", 0.4593, 0.9741, 0.6861], ["Ga", 0.965, 0.8557, 0.8706], ["O", 0.7132, 0.623, 0.7951], ["O", 0.9218, 0.4656, 0.8916], ["Ga", 0.8294, 0.3296, 0.9263], ["Ga", 0.0477, 0.0915, 0.9202], ["Ga", 0.5789, 0.7223, 0.7218], ["Ga", 0.8593, 0.2944, 0.4995], ["Ga", 0.068, 0.6467, 0.6123], ["O", 0.8715, 0.9065, 0.4382], ["O", 0.694, 0.5605, 0.874], ["Ga", 0.416, 0.788, 0.8029], ["O", 0.4137, 0.288, 0.5276], ["O", 0.5565, 0.9303, 0.6388], ["Ga", 0.8484, 0.5562, 0.8501], ["O", 0.0082, 0.7568, 0.6507], ["Ga", 0.0016, 0.3432, 0.7928], ["O", 0.2709, 0.8816, 0.9602], ["Ga", 0.8246, 0.7592, 0.791], ["O", 0.22, 0.3717, 0.8928], ["Ga", 0.2185, 0.6161, 0.5192], ["Ga", 0.0355, 0.5742, 0.7445], ["O", 0.6085, 0.7794, 0.5767], ["O", 0.7233, 0.4376, 0.6588], ["Ga", 0.4225, 0.7565, 0.8968], ["O", 0.9836, 0.6984, 0.7815], ["O", 0.4907, 0.4526, 0.8951], ["O", 0.4614, 0.3475, 0.7195], ["Ga", 0.8018, 0.3004, 0.6383], ["O", 0.9875, 0.2353, 0.6092], ["Ga", 0.6415, 0.1441, 0.5064], ["Ga", 0.4085, 0.2456, 0.475], ["Ga", 0.2697, 0.6832, 0.6907], ["O", 0.5113, 0.1762, 0.7735], ["O", 0.9513, 0.1831, 0.7699], ["Ga", 0.8379, 0.2224, 0.7303], ["O", 0.328, 0.534, 0.7121], ["Ga", 0.1982, 0.9698, 0.7038], ["O", 0.5685, 0.5537, 0.5182], ["O", 0.9607, 0.4041, 0.5281], ["Ga", 0.0336, 0.3703, 0.5778], ["Ga", 0.3345, 0.4699, 0.9164], ["Ga", 0.4616, 0.5045, 0.7481], ["O", 0.5321, 0.7111, 0.9352], ["Ga", 0.758, 0.5026, 0.7515], ["O", 0.688, 0.3125, 0.5141], ["Ga", 0.7381, 0.9406, 0.7268], ["O", 0.4791, 0.6973, 0.8456], ["Ga", 0.5785, 0.6791, 0.4799], ["O", 0.4788, 0.2143, 0.9445], ["O", 0.3456, 0.6235, 0.565], ["O", 0.9989, 0.6039, 0.4712], ["O", 0.2162, 0.6208, 0.64], ["O", 0.9744, 0.5049, 0.6147], ["O", 0.2982, 0.6437, 0.9116], ["O", 0.5684, 0.8973, 0.7207], ["Ga", 0.5968, 0.0877, 0.6203], ["O", 0.8799, 0.3675, 0.4465], ["O", 0.8288, 0.9315, 0.7776], ["O", 0.2574, 0.9885, 0.5207], ["O", 0.0606, 0.2786, 0.8393], ["O", 0.7687, 0.6872, 0.6402], ["O", 0.3388, 0.0489, 0.7224], ["O", 0.1212, 0.6439, 0.9766], ["Ga", 0.4682, 0.2912, 0.8142], ["Ga", 0.7549, 0.0572, 0.9045], ["O", 0.0796, 0.6489, 0.5543], ["Ga", 0.5708, 0.5117, 0.6557], ["Ga", 0.3854, 0.0624, 0.7766], ["O", 0.491, 0.8094, 0.5118], ["O", 0.7172, 0.1089, 0.721], ["Ga", 0.2174, 0.9401, 0.8545], ["O", 0.9135, 0.2587, 0.6819], ["Ga", 0.8019, 0.5401, 0.6094], ["O", 0.4832, 0.9441, 0.8026], ["O", 0.2516, 0.1874, 0.4595], ["O", 0.087, 0.4222, 0.7542], ["O", 0.2611, 0.0675, 0.8138], ["O", 0.3943, 0.3579, 0.4322], ["O", 0.5224, 0.4501, 0.7995], ["Ga", 0.6262, 0.7785, 0.6319], ["O", 0.4176, 0.4377, 0.6414], ["O", 0.3841, 0.8885, 0.4386], ["O", 0.6777, 0.398, 0.9399], ["O", 0.5265, 0.6834, 0.6654], ["O", 0.044, 0.926, 0.8236], ["O", 0.2509, 0.808, 0.8112], ["O", 0.0896, 0.0373, 0.6658], ["Ga", 0.6776, 0.4507, 0.5477], ["O", 0.7857, 0.3742, 0.5872], ["O", 0.2548, 0.7321, 0.4801], ["O", 0.4547, 0.6875, 0.7597], ["O", 0.0934, 0.1039, 0.9746], ["Ga", 0.8616, 0.7212, 0.6869], ["O", 0.8876, 0.5709, 0.7157], ["O", 0.5193, 0.1394, 0.67], ["O", 0.8805, 0.1434, 0.5284], ["O", 0.1193, 0.8262, 0.8916], ["O", 0.517, 0.1152, 0.4664], ["Ga", 0.3081, 0.5161, 0.6075], ["O", 0.4666, 0.6272, 0.4439], ["Ga", 0.5978, 0.9112, 0.5419], ["O", 0.6548, 0.9613, 0.8748], ["O", 0.92, 0.001, 0.8952], ["O", 0.1486, 0.6973, 0.7297], ["Ga", 0.0569, 0.3674, 0.8884], ["O", 0.8737, 0.4567, 0.802], ["O", 0.7354, 0.226, 0.8915], ["Ga", 0.1184, 0.8018, 0.7773], ["Ga", 0.5738, 0.2846, 0.9068], ["Ga", 0.8584, 0.0213, 0.4815], ["Ga", 0.6156, 0.5527, 0.9258], ["O", 0.5963, 0.5372, 0.5968], ["Ga", 0.512, 0.6453, 0.5611], ["Ga", 0.9702, 0.9246, 0.6452], ["O", 0.7307, 0.7102, 0.4667], ["Ga", 0.1889, 0.7527, 0.9386], ["Ga", 0.5851, 0.574, 0.8323], ["O", 0.5014, 0.1902, 0.859], ["O", 0.7204, 0.3359, 0.7423], ["Ga", 0.9761, 0.0196, 0.7827], ["Ga", 0.8901, 0.1128, 0.5825], ["O", 0.7702, 0.1627, 0.4617], ["O", 0.2013, 0.4061, 0.5851], ["O", 0.9857, 0.25, 0.9218], ["O", 0.7562, 0.1437, 0.6205], ["O", 0.61, 0.5475, 0.721], ["O", 0.6668, 0.5975, 0.9794], ["Ga", 0.944, 0.5777, 0.522], ["O", 0.5738, 0.0688, 0.5633], ["O", 0.307, 0.3144, 0.8127], ["O", 0.8667, 0.734, 0.8492], ["O", 0.9326, 0.9593, 0.5939], ["O", 0.09, 0.9445, 0.7461], ["Ga", 0.2556, 0.3389, 0.5339], ["O", 0.3088, 0.8512, 0.6833], ["O", 0.7088, 0.9779, 0.5067], ["O", 0.1778, 0.0891, 0.8843], ["O", 0.0258, 0.053, 0.4671], ["Ga", 0.1571, 0.1051, 0.4994], ["Ga", 0.3273, 0.3762, 0.6867], ["Ga", 0.5109, 0.0142, 0.8567], ["O", 0.801, 0.5874, 0.5519], ["Ga", 0.5778, 0.222, 0.7227], ["O", 0.205, 0.2792, 0.6735], ["O", 0.2266, 0.4659, 0.4995], ["O", 0.8495, 0.9006, 0.684], ["Ga", 0.0653, 0.2094, 0.6603], ["O", 0.9071, 0.8469, 0.9754], ["O", 0.8785, 0.3619, 0.9809], ["O", 0.3428, 0.4277, 0.9717]]}, "definitions": "The barrier for holes is the channel's valence edge less the insulator's, and that for electrons is the insulator's conduction edge less the channel's. By our own rule, the glass's valence edge passes over one filled level for every 20 anions, which in oxides usually puts it 0.2 to 0.7 eV under the highest, and with nitrogen can put it further. Its conduction edge passes over up to as many empty levels that are spread over fewer than ten atoms.", "run_times": ["r²SCAN and HSE06 on the channel's crystal in our DFT code (8 atoms): 15 s on 16 vCPUs (AMD EPYC).", "melt, quench and vibrations of the glass with PET-MAD, 6 runs (125 atoms): 2,142 to 2,286 s each on 4 vCPUs (AMD EPYC).", "r²SCAN relaxation of the glass in our DFT code, 6 runs (125 atoms): 135 to 645 s each on 16 vCPUs (AMD EPYC, Intel Xeon).", "levels of the glass in our DFT code, once with HSE06 and twice with dielectric-dependent PBE0, 6 runs (125 atoms): 434 to 827 s each on 16 vCPUs (AMD EPYC).", "melt and quench of the insulator on the channel with PET-MAD, 10 runs (245 atoms): 880 to 1,503 s each on 16 vCPUs (AMD EPYC, Intel Xeon).", "r²SCAN relaxation of the stack in our DFT code, 10 runs (245 atoms): 191 to 496 s each on 16 vCPUs (AMD EPYC, Intel Xeon)."]}